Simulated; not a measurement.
{"material": "amorphous SiO₂/largely crystalline HfO₂ with an oxide layer of 75% Y and 25% Tl", "family": "dipole layers between amorphous silica and largely crystalline hafnia", "design": {"dopant": "Tl", "codopant": "Y", "share": 75}, "added_cations_1e14_per_cm2": {"Tl": 1.81, "Y": 5.44}, "method": "Learned potentials made this structure. NEP89 quenched the two films, and PET-MAD relaxed them, and then, with every mass set to 25 u, melted the middle of the stack at 5000 K, held it at 3200 K for 4.5 ps, cooled it to 1400 K in 9 ps and then to 100 K, and relaxed it. r²SCAN at 500 eV (PAW, Γ point, dipole correction) then relaxed it for up to 12 steps, towards 0.12 eV/Å. Atoms tagged 0 stayed where the potentials put them, and those tagged 2 moved as one body. The undoped stacks' and crystalline oxides' values were calculated beforehand in the DFT code, with the same PAW files. A threshold shift is the vacuum step of a blank, which is the same stack with a layer of HfO₂, less this stack's.", "check_against_measurements": "This method missed its check: for six elements, differences between mean shifts were 0.32 V off, where 0.25 was allowed and predicting no change gives 0.44. That supports a large change's direction, and not its size. The other quantities are unchecked. No measured shift was compared for Tl. Measured with Y alone, in other stacks: −0.14 V for 0.1 nm of its oxide, and −0.22 V for 0.7 nm (Zheng et al., IEEE Transactions on Electron Devices, 2022).", "limits": "There is no silicon channel, gate metal or fixed charge, and the layer was put at the interface by hand. The potentials have no explicit long-range electrostatics. PET-MAD's energies favour large dipoles more than r²SCAN's do, so it probably exaggerates differences between layers. The slab's free faces can set its gap. The melt's height is fixed by an assumed volume for each oxide, which the added thickness mostly repeats.", "note": "This is one small glass. Its step scatters from glass to glass by 0.6 to 1.2 V, depending on the layer, so only the mean of many is a prediction. A state's shares are as the DFT code divides it among the atoms, and another division would give other shares.", "zero_of_the_shifts": "The blank only adds HfO₂ to HfO₂, which should shift nothing, yet its vacuum step lies 0.26 ± 0.05 V from that of the stack with no layer, for an unknown cause. So the zero of these shifts is unsure by about that much, and those from the blank were mostly more negative than the measured ones.", "threshold_shift_of_all_cells_V": {"mean": -0.614, "standard_error": 0.071, "cells": 126, "mean_from_the_stack_with_no_layer": -0.345}, "r2SCAN": {"vacuum_step_hafnia_less_silica_eV": -0.548, "slab_gap_eV": 4.32, "highest_filled_state_shares": {"O": 0.75, "Si": 0.0, "Hf": 0.04, "Y": 0.01, "Tl": 0.2}, "lowest_empty_state_shares": {"O": 0.49, "Si": 0.03, "Hf": 0.04, "Y": 0.43, "Tl": 0.02}, "threshold_shift_V": -0.791, "largest_force_left_eV_per_angstrom": 0.111, "dopants": {"Tl": {"effective_coordination_number": 7.54, "oxygen_bond_angstrom": 2.887, "share_of_its_oxygens_on_Si": 0.72, "share_of_its_oxygens_on_Hf": 0.39}, "Y": {"effective_coordination_number": 5.15, "oxygen_bond_angstrom": 2.241, "share_of_its_oxygens_on_Si": 0.43, "share_of_its_oxygens_on_Hf": 0.64}}, "Si_O_Si_bridges": 42, "oxygens_on_one_Si": 12, "O_O_bonds": 0}, "structure_from_the_learned_potentials": {"cell_angstrom": [10.5, 10.5, 30.0], "elements": "O Si O O O O Si O O O Si O O O Si O O Si O Si O Si O O O Si O Si Si O Si Si O O O O Si O O O O O Si O O O O O Si Si Si Si O O O O O O O O Si O O Si Si Si O O Si O Si O Hf O O O Hf Hf Hf O O O Hf Hf O O O Hf Hf O O Hf O O O O Hf O O Hf Hf Hf O O O O O O Hf O Hf O O O O O Hf O Hf Hf O Hf O Hf O O O O O O Hf O Hf O O O O O Hf Hf O O O O O Y O O O O Y Tl Y O O Tl Y O O Y O Y", "tags": "101011110110010110111010100010111101110000100001001010100100000101101100222222211122122112121111122112221122211121212121212121212211221212111211111111111111111111", "positions_angstrom": [[4.388, 0.357, 18.86], [9.276, 6.598, 9.132], [1.345, 10.148, 10.778], [2.996, 5.014, 5.415], [7.551, 2.719, 11.06], [9.57, 6.232, 13.236], [1.162, 2.386, 13.043], [9.625, 9.354, 11.948], [1.563, 6.036, 7.146], [8.799, 6.281, 10.653], [0.017, 0.169, 11.525], [9.256, 2.443, 7.699], [2.486, 1.594, 9.139], [6.947, 2.459, 13.467], [8.118, 1.306, 7.588], [7.311, 10.424, 11.249], [3.764, 5.852, 12.268], [5.619, 5.34, 8.686], [3.784, 0.113, 11.742], [2.935, 9.684, 10.767], [7.33, 5.018, 12.465], [3.418, 9.474, 7.669], [2.452, 5.28, 16.554], [8.483, 7.932, 8.613], [6.949, 0.852, 18.386], [4.455, 5.193, 6.118], [5.246, 6.572, 5.755], [1.819, 4.564, 6.482], [7.009, 1.074, 14.307], [4.248, 5.209, 7.776], [3.867, 4.622, 17.066], [1.868, 2.932, 9.932], [2.868, 8.166, 11.468], [0.24, 0.994, 12.916], [0.328, 7.123, 9.078], [7.723, 10.125, 13.727], [8.048, 9.393, 12.286], [3.078, 4.029, 10.296], [0.644, 3.569, 8.986], [4.739, 2.2, 7.832], [10.146, 8.079, 6.704], [4.772, 8.794, 7.093], [8.324, 6.331, 12.253], [6.522, 4.073, 8.167], [7.016, 1.912, 6.554], [3.622, 9.763, 9.272], [6.17, 6.789, 8.214], [7.835, 1.488, 15.584], [5.922, 2.996, 7.076], [5.887, 7.631, 6.84], [7.928, 1.244, 10.49], [8.675, 8.676, 7.188], [3.936, 4.574, 18.775], [8.685, 10.321, 7.237], [9.547, 1.033, 10.516], [0.257, 4.085, 6.379], [2.465, 3.141, 7.003], [0.55, 3.708, 13.707], [2.119, 8.528, 7.522], [7.323, 1.287, 9.003], [10.026, 3.853, 7.833], [3.101, 0.407, 6.936], [5.366, 3.873, 5.816], [4.254, 4.704, 11.233], [0.922, 7.451, 7.585], [6.759, 3.496, 12.242], [5.145, 3.592, 12.01], [9.201, 5.213, 8.233], [3.247, 7.329, 12.853], [5.327, 5.41, 10.24], [3.167, 1.871, 7.684], [7.318, 8.254, 6.35], [9.701, 2.41, 23.056], [8.346, 9.414, 24.516], [3.095, 5.91, 24.526], [8.345, 5.909, 24.517], [9.713, 5.909, 23.049], [7.044, 4.157, 24.155], [9.713, 9.411, 23.047], [9.424, 5.887, 20.897], [1.421, 0.832, 19.247], [9.362, 0.525, 19.119], [1.799, 7.659, 24.156], [7.05, 7.66, 24.147], [4.382, 7.768, 18.919], [8.287, 0.674, 22.566], [5.896, 2.412, 24.584], [10.498, 2.384, 19.035], [8.137, 7.658, 20.464], [3.037, 4.152, 22.575], [1.297, 2.626, 11.39], [1.791, 0.662, 24.163], [2.003, 6.963, 13.841], [4.884, 5.935, 16.959], [4.202, 9.376, 21.015], [7.036, 7.423, 18.47], [5.828, 9.451, 18.312], [0.643, 2.41, 24.585], [5.566, 4.157, 22.771], [5.592, 6.015, 19.136], [2.876, 4.367, 20.502], [4.461, 5.91, 23.053], [0.317, 4.157, 22.773], [5.905, 5.915, 24.576], [1.708, 9.339, 20.716], [9.298, 4.116, 18.886], [3.05, 7.662, 22.572], [5.565, 0.664, 22.771], [4.449, 2.411, 23.062], [1.42, 3.762, 19.307], [3.077, 0.474, 20.41], [1.775, 6.065, 20.517], [5.906, 9.408, 24.577], [9.546, 7.71, 19.007], [5.576, 7.662, 22.759], [9.991, 2.063, 17.18], [7.044, 0.663, 24.154], [9.439, 2.4, 20.886], [4.46, 9.412, 23.055], [8.663, 0.574, 17.134], [3.087, 2.413, 24.544], [0.288, 9.44, 19.27], [8.288, 4.151, 22.567], [8.007, 4.181, 20.408], [0.654, 5.913, 24.58], [6.844, 2.4, 20.568], [3.095, 9.413, 24.527], [6.608, 4.305, 18.791], [0.317, 0.664, 22.772], [3.036, 0.674, 22.576], [8.663, 7.75, 17.033], [10.098, 6.316, 16.694], [1.792, 4.157, 24.162], [8.338, 2.412, 24.535], [7.301, 9.421, 16.78], [0.328, 7.661, 22.763], [9.91, 9.435, 17.108], [8.301, 7.662, 22.562], [7.901, 0.704, 20.493], [2.944, 7.75, 20.433], [4.298, 5.935, 20.886], [0.653, 9.407, 24.578], [6.922, 6.004, 20.674], [1.723, 7.948, 18.569], [4.269, 8.258, 13.728], [3.219, 7.513, 16.995], [5.559, 0.438, 14.564], [7.595, 7.1, 15.502], [7.532, 7.83, 12.414], [4.712, 8.986, 16.583], [0.576, 5.57, 14.818], [0.921, 5.714, 11.468], [6.174, 8.577, 14.969], [3.848, 2.431, 20.711], [2.506, 1.942, 13.777], [7.388, 4.461, 16.06], [3.623, 0.192, 13.786], [6.942, 9.402, 20.191], [4.51, 3.206, 16.739], [0.247, 5.791, 18.934], [9.482, 9.349, 20.949], [5.354, 2.43, 18.759]]}, "structure_after_r2SCAN": {"cell_angstrom": [10.5, 10.5, 30.0], "elements": "O Si O O O O Si O O O Si O O O Si O O Si O Si O Si O O O Si O Si Si O Si Si O O O O Si O O O O O Si O O O O O Si Si Si Si O O O O O O O O Si O O Si Si Si O O Si O Si O Hf O O O Hf Hf Hf O O O Hf Hf O O O Hf Hf O O Hf O O O O Hf O O Hf Hf Hf O O O O O O Hf O Hf O O O O O Hf O Hf Hf O Hf O Hf O O O O O O Hf O Hf O O O O O Hf Hf O O O O O Y O O O O Y Tl Y O O Tl Y O O Y O Y", "tags": "101011110110010110111010100010111101110000100001001010100100000101101100222222211122122112121111122112221122211121212121212121212211221212111211111111111111111111", "positions_angstrom": [[4.281, -0.024, 18.511], [9.276, 6.598, 9.132], [1.271, 9.949, 10.556], [2.996, 5.014, 5.415], [7.632, 2.663, 11.061], [9.593, 6.147, 13.131], [1.123, 2.216, 12.975], [9.599, 9.196, 11.822], [1.563, 6.036, 7.146], [8.752, 6.253, 10.621], [0.015, -0.012, 11.393], [9.256, 2.443, 7.699], [2.486, 1.594, 9.139], [6.906, 2.344, 13.408], [8.118, 1.306, 7.588], [7.302, 10.363, 11.21], [3.709, 5.7, 12.246], [5.619, 5.34, 8.686], [3.55, -0.05, 11.816], [2.862, 9.542, 10.722], [7.31, 4.944, 12.424], [3.418, 9.474, 7.669], [2.366, 4.884, 16.221], [8.483, 7.932, 8.613], [6.86, 0.445, 18.143], [4.455, 5.193, 6.118], [5.246, 6.572, 5.755], [1.819, 4.564, 6.482], [6.911, 0.935, 14.201], [4.248, 5.209, 7.776], [3.787, 4.213, 16.714], [1.859, 2.906, 9.918], [2.793, 7.978, 11.335], [0.332, 0.752, 12.794], [0.328, 7.123, 9.078], [7.796, 10.063, 13.664], [8.046, 9.311, 12.221], [3.084, 3.979, 10.237], [0.644, 3.569, 8.986], [4.739, 2.2, 7.832], [10.146, 8.079, 6.704], [4.772, 8.794, 7.093], [8.293, 6.258, 12.233], [6.522, 4.073, 8.167], [7.016, 1.912, 6.554], [3.622, 9.763, 9.272], [6.17, 6.789, 8.214], [7.561, 1.322, 15.586], [5.922, 2.996, 7.076], [5.887, 7.631, 6.84], [7.945, 1.185, 10.476], [8.675, 8.676, 7.188], [3.857, 4.177, 18.423], [8.685, 10.321, 7.237], [9.55, 0.921, 10.449], [0.257, 4.085, 6.379], [2.465, 3.141, 7.003], [0.333, 3.44, 13.629], [2.119, 8.528, 7.522], [7.323, 1.287, 9.003], [10.026, 3.853, 7.833], [3.101, 0.407, 6.936], [5.366, 3.873, 5.816], [4.256, 4.615, 11.185], [0.922, 7.451, 7.585], [6.77, 3.415, 12.205], [5.171, 3.492, 11.901], [9.201, 5.213, 8.233], [3.186, 7.193, 12.756], [5.306, 5.407, 10.232], [3.167, 1.871, 7.684], [7.318, 8.254, 6.35], [9.611, 1.997, 22.705], [8.256, 9.001, 24.165], [3.006, 5.497, 24.175], [8.256, 5.496, 24.167], [9.624, 5.496, 22.698], [6.955, 3.744, 23.804], [9.624, 8.998, 22.696], [9.346, 5.462, 20.541], [1.341, 0.418, 18.906], [9.284, 0.112, 18.775], [1.709, 7.247, 23.805], [6.961, 7.248, 23.796], [4.333, 7.365, 18.568], [8.198, 0.261, 22.215], [5.806, 1.999, 24.233], [10.435, 1.97, 18.687], [8.058, 7.243, 20.122], [2.948, 3.739, 22.224], [1.285, 2.56, 11.355], [1.702, 0.249, 23.812], [1.99, 6.849, 13.814], [4.795, 5.531, 16.614], [4.123, 8.974, 20.649], [6.98, 6.986, 18.123], [5.715, 9.072, 18.035], [0.554, 1.997, 24.234], [5.477, 3.745, 22.42], [5.52, 5.603, 18.779], [2.807, 3.964, 20.155], [4.372, 5.497, 22.702], [0.228, 3.745, 22.422], [5.816, 5.502, 24.225], [1.626, 8.92, 20.379], [9.21, 3.688, 18.52], [2.96, 7.249, 22.221], [5.476, 0.251, 22.42], [4.36, 1.998, 22.712], [1.34, 3.347, 18.986], [2.986, 0.071, 20.071], [1.707, 5.662, 20.175], [5.817, 8.996, 24.226], [9.483, 7.321, 18.686], [5.487, 7.249, 22.408], [9.968, 1.616, 16.826], [6.955, 0.25, 23.804], [9.362, 1.984, 20.53], [4.371, 8.999, 22.704], [8.598, 0.16, 16.847], [2.998, 2.0, 24.193], [0.223, 9.022, 18.941], [8.199, 3.738, 22.216], [7.921, 3.764, 20.07], [0.565, 5.501, 24.229], [6.757, 2.009, 20.255], [3.005, 9.0, 24.176], [6.541, 3.887, 18.44], [0.228, 0.252, 22.421], [2.947, 0.261, 22.226], [8.56, 7.364, 16.706], [9.989, 5.897, 16.45], [1.703, 3.744, 23.811], [8.248, 1.999, 24.184], [7.211, 9.062, 16.526], [0.239, 7.248, 22.412], [9.834, 9.024, 16.745], [8.211, 7.249, 22.211], [7.805, 0.302, 20.156], [2.876, 7.34, 20.072], [4.223, 5.526, 20.53], [0.564, 8.994, 24.228], [6.84, 5.587, 20.328], [1.676, 7.556, 18.208], [4.226, 8.121, 13.558], [3.176, 7.126, 16.608], [5.499, 0.202, 14.302], [7.558, 6.844, 15.117], [7.486, 7.763, 12.374], [4.618, 8.674, 16.279], [0.575, 5.302, 14.666], [0.874, 5.645, 11.369], [6.138, 8.344, 14.678], [3.762, 2.024, 20.36], [2.474, 1.882, 13.747], [7.768, 3.956, 16.033], [3.468, 0.056, 13.872], [6.859, 8.968, 19.867], [4.387, 2.775, 16.41], [0.166, 5.385, 18.632], [9.397, 8.95, 20.603], [5.263, 2.033, 18.412]]}, "run_times": ["melt and quench of 2 cells with the learned potential PET-MAD, 64 runs (162 atoms): 1,993 to 5,493 s each on 4 vCPUs (AMD EPYC, Intel Xeon).", "r²SCAN relaxation, 126 runs (162 atoms): 98 to 1,571 s each on 16 vCPUs (AMD EPYC, Intel Xeon).", "HSE06 single point, 3 runs (162 atoms): 834 to 1,563 s each on 16 vCPUs (Intel Xeon)."]}